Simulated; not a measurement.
{"molecule": "VO(OMe)2", "what": "How dimethoxooxovanadium ionises, takes up an electron and breaks into ions, in the gas", "formula": "C2H6O3V", "ligands": {"OMe": "methoxo"}, "about": "Each species is calculated as one molecule in vacuum, in its lowest form found. Molecules are chosen to fill series, and some have never been made.", "series": ["The ions of MO(OMe)2, in the gas", "The ions of V(O)X2, in the gas", "The ions of VO(OMe)ₙ, in the gas", "Ions by the loss of O from MO(OMe)2, in the gas", "Ions by the loss of O from V(O)X2, in the gas", "Ions by the loss of O from VO(OMe)ₙ, in the gas", "Ions by the loss of OMe from MO(OMe)2, in the gas", "Ions by the loss of X from V(O)X2, in the gas", "Ions by the loss of OMe from VO(OMe)ₙ, in the gas"], "method": {"program": "PySCF 2.15.1, with density fitting. Our own code converges most of its orbitals, by direct minimisation, moves the atoms, and does some of its sums in a faster order.", "structures": "Relaxed in ωB97X-D3(BJ) and def2-TZVP (def2-SVP on C and H past 12 atoms), with core potentials beyond Kr, and with diffuse s and p functions for an anion. Differences of its forces gave the harmonic vibrations. Hirshfeld's charges and spins rest on spherical, spin-restricted Hartree–Fock atoms in their ground configurations, with fractional fillings.", "search": "A neutral's shapes, conformers and spins were searched with the learned potential OrbMol-v2, and then with DFT. Each ion was relaxed in its likely spins, first in def2-SVP, from the neutral's structure, from forms that the potential proposed and, with up to 8 atoms, from stretched and bent ones. It's the lowest form that any start reached, even if its bonds changed. Other isomers weren't searched for, and may lie lower.", "energies": "Differences of single points on those structures, with all electrons and scalar relativity (X2C), in x2c-TZVPPall with diffuse s, p and d functions (on H, x2c-TZVPall with a diffuse s). Each electronic state is the lowest found in ωB97X-D3(BJ), and the other methods start from it. Open shells are unrestricted, and so is a singlet where that was found to lower it. The main method is ωB97M-V, whose VV10 term is added after convergence, and B2GP-PLYP is a double hybrid. Each species has the spin that is lowest in ωB97M-V, unless all three other functionals put another lower. PBE0, and r²SCAN more so, tend to spread a hole or an extra electron too widely, which makes such ions too stable. An anion counts only if it holds its electron, in ωB97M-V and at its own structure, since the energy of one that doesn't depends on the basis.", "CCSD(T)": "On BHandHLYP's determinant of the same state, in x2c-QZVPPall with diffuse s to f functions (on H, x2c-TZVPPall with diffuse s and p). The empty orbitals are cut to the natural ones with fillings over about 10⁻⁴, and MP2 adds the rest. The valence is correlated, with the outer core of groups 1 to 12 and the filled d shell of groups 13 and 14. It isn't extrapolated to a complete basis.", "shared_terms": "Every method's value includes the same spin–orbit shift, from two-component X2C with Boettger's screening, in a split-valence basis, with 30% exact and 70% non-collinear Slater exchange, whose spin part is scaled where a transition metal's spin would otherwise change. In tests that scaling itself lowered a state by up to 0.14 eV (2% of an ionisation energy), and which states had it isn't recorded. The shift can also miss much of a degenerate level's lowering, which matters most in small radicals of heavy metals. Adiabatic values and thresholds are for 0 K, with the same unscaled zero-point energies. Vertical ones have none. An affinity is positive where the anion lies below the neutral.", "neutrals_whose_search_was_refined_in_PBE0-D3(BJ)_in_dft": ["VO(OMe)2", "OCH3"]}, "checks_against_measurements": ["On 24 measured vertical ionisation energies of transition metals' compounds (d⁰ and d¹⁰ halides and oxides, metallocenes and two carbonyls), ωB97M-V is off by a mean of 0.22 eV (2.3%), which passes the limit of 5% that was set beforehand, as do its trends. It had no case like this one, so this counts as unchecked.", "On 23 measured adiabatic ionisation energies of transition metals' compounds (small oxides, carbonyls, Cp compounds and three monofluorides), ωB97M-V is off by a mean of 0.22 eV (2.9%), which passes the limit of 5% that was set beforehand, as do its trends. It had no case like this one, so this counts as unchecked.", "On 36 measured adiabatic electron affinities of transition metals' compounds (mostly oxides and carbonyls, with only two halides), ωB97M-V is off by a mean of 0.20 eV (9.8%), which passes the limit of 12% that was set beforehand, as do its trends. It had no case like this one, so this counts as unchecked.", "On 14 measured vertical detachment energies (two thirds of them of metal halides' closed-shell anions), ωB97M-V is off by a mean of 0.13 eV (2.7%), but that is too few to judge. It gave no value for 1 more. Its mean signed error is -2.0%, and its largest is 0.22 eV. Its differences between related molecules are 17% off, and 5 of the 5 that are clearly not zero have the right sign. The other methods' mean errors are PBE0-D3(BJ) 11.1% on 14, r²SCAN-D4 15.0% on 14, B2GP-PLYP-D3(BJ) 5.4% on 14, CCSD(T) 1.2% on 14.", "On 16 measured thresholds of dissociative ionisation (of halomethanes, three hydrides and three carbonyls), ωB97M-V is off by a mean of 0.25 eV (2.1%), which passes the limit of 3% that was set beforehand, as do its trends. It had no case like this one, so this counts as unchecked.", "Vertical affinities and the other thresholds have no check of their own."], "check_of_the_search": "120 of these molecules, of up to 25 atoms, were drawn at random and calculated again from other starts, with twice the search. Of 63 main-group ones, 59 kept their ionisation energies and adiabatic affinity within 0.05 eV (about 0.5% of an ionisation energy), and in 1 a value changed by over 0.2 eV or only one search found the ion. Of 57 with a transition metal, 54 kept their ionisation energies and adiabatic affinity within 0.05 eV (about 0.5% of an ionisation energy), and in none a value changed by over 0.2 eV or only one search found the ion.", "check_in_a_second_code": "Psi4 1.11 repeated ωB97M-V's single points for 56 small molecules drawn at random, from its own first guess and with no search for the electronic state. Of 99 adiabatic ionisation energies and affinities, 88 agree within 0.02 eV (about 0.2% of an ionisation energy, or 1% of an affinity), and 9 differ by over 0.1 eV. In 8 of those Psi4's total energies are the higher, as they would be if it stopped in a higher state. The median difference is 0.3 meV. ", "doubts": ["Some of these results are doubtful; see the notes after them."], "ionisation": {"vertical_ionisation_energy": {"eV": {"ωB97M-V": 8.61, "PBE0-D3(BJ)": 8.42, "r²SCAN-D4": 7.99, "B2GP-PLYP-D3(BJ)": 7.54, "CCSD(T)": 8.11}, "agreement": "They agree on its sign, and span 1.07 eV (12% of ωB97M-V's).", "of_which_eV": {"spin–orbit": 0.0}}, "adiabatic_ionisation_energy": {"eV": {"ωB97M-V": 8.27, "PBE0-D3(BJ)": 8.12, "r²SCAN-D4": 7.77, "B2GP-PLYP-D3(BJ)": 7.44, "CCSD(T)": 7.87}, "agreement": "They agree on its sign, and span 0.83 eV (10% of ωB97M-V's).", "of_which_eV": {"zero-point": 0.04, "spin–orbit": 0.0}}, "the_ion's_relaxation_from_the_neutral's_structure_in_ωB97M-V_eV": -0.38, "the_orbital_that_is_emptied_in_ωB97M-V": {"percent_on": {"V 3d": 73, "V 4s": 13, "O 2p": 11}, "rms_radius_Å": 1.2, "without_that_electron_it_is_a": "singlet"}}, "attachment": {"vertical_electron_affinity": {"eV": {"ωB97M-V": 0.82, "PBE0-D3(BJ)": 0.6, "r²SCAN-D4": 0.51, "B2GP-PLYP-D3(BJ)": 0.4, "CCSD(T)": 0.6}, "agreement": "They agree on its sign, and span 0.42 eV (51% of ωB97M-V's).", "of_which_eV": {"spin–orbit": 0.0}}, "adiabatic_electron_affinity": {"eV": {"ωB97M-V": 1.28, "PBE0-D3(BJ)": 1.19, "r²SCAN-D4": 0.9, "B2GP-PLYP-D3(BJ)": 0.84, "CCSD(T)": 0.97}, "agreement": "They agree on its sign, and span 0.44 eV (34% of ωB97M-V's).", "of_which_eV": {"zero-point": 0.1, "spin–orbit": 0.0}}, "anion's_vertical_detachment_energy": {"eV": {"ωB97M-V": 1.88, "PBE0-D3(BJ)": 1.76, "r²SCAN-D4": 1.41, "B2GP-PLYP-D3(BJ)": 1.37, "CCSD(T)": 1.53}, "agreement": "They agree on its sign, and span 0.51 eV (27% of ωB97M-V's).", "of_which_eV": {"spin–orbit": 0.0}}, "the_ion's_relaxation_from_the_neutral's_structure_in_ωB97M-V_eV": -0.36, "the_extra_electron's_orbital_in_the_relaxed_anion_in_ωB97M-V": {"percent_on": {"V 3d": 82, "O 2p": 15}, "rms_radius_Å": 1.2, "without_that_electron_it_is_a": "doublet"}}, "breaking": {"a_threshold_is": "The least energy that an electron has to bring, for two parts at rest in their lowest forms. An ion can appear later than that, since no barrier or rate of breaking is calculated, and attachment happens only at the molecule's resonances, which aren't calculated either. A negative threshold means that the step gives out energy. To break a bond into neutrals or an ion pair, an electron usually has to excite the molecule first, which can take several eV more than the energy given. Only the breaks that are listed were calculated, and another, such as one within a ligand or the loss of H2 or HX, may need less.", "breaks": [{"parts": [{"species": "V(OMe)2", "name": "dimethoxovanadium", "spins": {"V(OMe)2": "quartet", "V(OMe)2⁺": "triplet", "V(OMe)2⁻": "triplet"}, "in_ωB97M-V_eV": {"adiabatic ionisation energy": 7.09, "adiabatic electron affinity": 0.37}}, {"species": "O", "name": "oxygen atom", "spins": {"O": "triplet", "O⁺": "quartet", "O⁻": "doublet"}, "in_ωB97M-V_eV": {"adiabatic ionisation energy": 13.79, "adiabatic electron affinity": 1.47}}], "thresholds": [{"bond dissociation energy at 0 K": "VO(OMe)2 → V(OMe)2 + O", "eV": {"ωB97M-V": 5.73, "PBE0-D3(BJ)": 5.68, "r²SCAN-D4": 6.42, "B2GP-PLYP-D3(BJ)": 6.28, "CCSD(T)": 6.28}, "agreement": "They agree on its sign, and span 0.74 eV (13% of ωB97M-V's).", "of_which_eV": {"zero-point": -0.11, "spin–orbit": 0.0}}, {"dissociative ionisation": "e⁻ + VO(OMe)2 → V(OMe)2⁺ + O + 2 e⁻", "eV": {"ωB97M-V": 12.82, "PBE0-D3(BJ)": 12.79, "r²SCAN-D4": 13.58, "B2GP-PLYP-D3(BJ)": 13.29, "CCSD(T)": 13.4}, "agreement": "They agree on its sign, and span 0.79 eV (6% of ωB97M-V's).", "of_which_eV": {"zero-point": -0.08, "spin–orbit": 0.0}, "dissociation_energy_of_VO(OMe)2⁺_into_these_in_ωB97M-V_eV": 4.55}, {"dissociative ionisation": "e⁻ + VO(OMe)2 → V(OMe)2 + O⁺ + 2 e⁻", "eV": {"ωB97M-V": 19.52, "PBE0-D3(BJ)": 19.51, "r²SCAN-D4": 20.11, "B2GP-PLYP-D3(BJ)": 19.93, "CCSD(T)": 19.78}, "agreement": "They agree on its sign, and span 0.60 eV (3% of ωB97M-V's).", "of_which_eV": {"zero-point": -0.11, "spin–orbit": 0.0}, "dissociation_energy_of_VO(OMe)2⁺_into_these_in_ωB97M-V_eV": 11.25}, {"dissociative attachment": "e⁻ + VO(OMe)2 → V(OMe)2⁻ + O", "eV": {"ωB97M-V": 5.36, "PBE0-D3(BJ)": 5.52, "r²SCAN-D4": 6.29, "B2GP-PLYP-D3(BJ)": 6.19, "CCSD(T)": 5.99}, "agreement": "They agree on its sign, and span 0.93 eV (17% of ωB97M-V's).", "of_which_eV": {"zero-point": -0.15, "spin–orbit": 0.0}, "dissociation_energy_of_VO(OMe)2⁻_into_these_in_ωB97M-V_eV": 6.64}, {"dissociative attachment": "e⁻ + VO(OMe)2 → V(OMe)2 + O⁻", "eV": {"ωB97M-V": 4.26, "PBE0-D3(BJ)": 4.31, "r²SCAN-D4": 4.93, "B2GP-PLYP-D3(BJ)": 4.9, "CCSD(T)": 4.88}, "agreement": "They agree on its sign, and span 0.67 eV (16% of ωB97M-V's).", "of_which_eV": {"zero-point": -0.11, "spin–orbit": 0.0}, "dissociation_energy_of_VO(OMe)2⁻_into_these_in_ωB97M-V_eV": 5.54}, {"ion pair": "e⁻ + VO(OMe)2 → V(OMe)2⁺ + O⁻ + e⁻", "eV": {"ωB97M-V": 11.35, "PBE0-D3(BJ)": 11.42, "r²SCAN-D4": 12.09, "B2GP-PLYP-D3(BJ)": 11.92, "CCSD(T)": 12.01}, "agreement": "They agree on its sign, and span 0.74 eV (7% of ωB97M-V's).", "of_which_eV": {"zero-point": -0.08, "spin–orbit": 0.0}}]}, {"parts": [{"species": "VO(OMe)", "name": "methoxooxovanadium", "spins": {"VO(OMe)": "triplet", "VO(OMe)⁺": "doublet", "VO(OMe)⁻": "quartet"}, "in_ωB97M-V_eV": {"adiabatic ionisation energy": 7.81, "adiabatic electron affinity": 1.22}}, {"species": "OCH3", "name": "methoxy radical", "spins": {"OCH3": "doublet", "OCH3⁺": "singlet", "OCH3⁻": "singlet"}, "in_ωB97M-V_eV": {"adiabatic ionisation energy, to OCH3⁺ (rearranged)": 7.17, "adiabatic electron affinity": 1.46}, "notes": ["OCH3⁺ has 1 stretched or broken C–H bond (1.89 Å) and 1 new O–H contact at a bonding distance (0.98 Å).", "In the search's def2-SVP, the lowest form with the neutral's bonds is a triplet 3.5 eV higher, which may not be a minimum."]}], "thresholds": [{"bond dissociation energy at 0 K": "VO(OMe)2 → VO(OMe) + OCH3", "eV": {"ωB97M-V": 4.09, "PBE0-D3(BJ)": 4.11, "r²SCAN-D4": 4.62, "B2GP-PLYP-D3(BJ)": 4.53, "CCSD(T)": 4.66}, "agreement": "They agree on its sign, and span 0.57 eV (14% of ωB97M-V's).", "of_which_eV": {"zero-point": -0.17, "spin–orbit": 0.0}}, {"dissociative ionisation": "e⁻ + VO(OMe)2 → VO(OMe)⁺ + OCH3 + 2 e⁻", "eV": {"ωB97M-V": 11.9, "PBE0-D3(BJ)": 11.83, "r²SCAN-D4": 11.91, "B2GP-PLYP-D3(BJ)": 11.88, "CCSD(T)": 12.11}, "agreement": "They agree on its sign, and span 0.28 eV (2% of ωB97M-V's).", "of_which_eV": {"zero-point": -0.15, "spin–orbit": 0.0}, "dissociation_energy_of_VO(OMe)2⁺_into_these_in_ωB97M-V_eV": 3.63}, {"dissociative ionisation": "e⁻ + VO(OMe)2 → VO(OMe) + OCH3⁺ (rearranged) + 2 e⁻", "eV": {"ωB97M-V": 11.27, "PBE0-D3(BJ)": 11.47, "r²SCAN-D4": 12.06, "B2GP-PLYP-D3(BJ)": 11.7, "CCSD(T)": 11.8}, "agreement": "They agree on its sign, and span 0.79 eV (7% of ωB97M-V's).", "of_which_eV": {"zero-point": -0.06, "spin–orbit": 0.0}, "dissociation_energy_of_VO(OMe)2⁺_into_these_in_ωB97M-V_eV": 2.99}, {"dissociative attachment": "e⁻ + VO(OMe)2 → VO(OMe)⁻ + OCH3", "eV": {"ωB97M-V": 2.87, "PBE0-D3(BJ)": 2.75, "r²SCAN-D4": 3.11, "B2GP-PLYP-D3(BJ)": 3.34, "CCSD(T)": 3.33}, "agreement": "They agree on its sign, and span 0.59 eV (21% of ωB97M-V's).", "of_which_eV": {"zero-point": -0.21, "spin–orbit": 0.0}, "dissociation_energy_of_VO(OMe)2⁻_into_these_in_ωB97M-V_eV": 4.15}, {"dissociative attachment": "e⁻ + VO(OMe)2 → VO(OMe) + OCH3⁻", "eV": {"ωB97M-V": 2.63, "PBE0-D3(BJ)": 2.73, "r²SCAN-D4": 3.23, "B2GP-PLYP-D3(BJ)": 3.03, "CCSD(T)": 3.12}, "agreement": "They agree on its sign, and span 0.60 eV (23% of ωB97M-V's).", "of_which_eV": {"zero-point": -0.2, "spin–orbit": 0.0}, "dissociation_energy_of_VO(OMe)2⁻_into_these_in_ωB97M-V_eV": 3.9}, {"ion pair": "e⁻ + VO(OMe)2 → VO(OMe)⁻ + OCH3⁺ (rearranged) + e⁻", "eV": {"ωB97M-V": 10.05, "PBE0-D3(BJ)": 10.11, "r²SCAN-D4": 10.55, "B2GP-PLYP-D3(BJ)": 10.52, "CCSD(T)": 10.47}, "agreement": "They agree on its sign, and span 0.50 eV (5% of ωB97M-V's).", "of_which_eV": {"zero-point": -0.1, "spin–orbit": 0.0}}]}], "notes": ["In ωB97M-V the lowest dissociative ionisation here is e⁻ + VO(OMe)2 → VO(OMe) + OCH3⁺ (rearranged) + 2 e⁻, at 11.27 eV. Another is lower in r²SCAN-D4.", "Of the thresholds given, the lowest whose ion keeps its own bonds is e⁻ + VO(OMe)2 → VO(OMe)⁺ + OCH3 + 2 e⁻, at 11.90 eV.", "In ωB97M-V the lowest dissociative attachment here is e⁻ + VO(OMe)2 → VO(OMe) + OCH3⁻, at 2.63 eV. Another is lower in r²SCAN-D4."]}, "structures": [{"species": "VO(OMe)2", "spin": "doublet", "⟨S²⟩_in_ωB97M-V": 0.76, "in_ωB97X-D3(BJ)": {"parts": [{"part": "V", "count": 1, "Hirshfeld_charge_e": 0.64, "Hirshfeld_spin": 1.03}, {"part": "O", "count": 1, "distances_Å": {"V–O": 1.571}, "Hirshfeld_charge_e": -0.35, "Hirshfeld_spin": -0.04}, {"part": "OMe", "count": 2, "distances_Å": {"V–O": 1.769}, "Hirshfeld_charge_e": -0.14, "Hirshfeld_spin": 0.01}], "angles_degrees": {"O–V–O": [119, 122]}, "zero_point_energy_eV": 2.375, "atoms_Å": "V 0.000 0.000 0.000; O -0.576 1.331 -0.605; C 2.889 0.702 0.380; O 1.721 -0.083 0.403; H 3.277 0.805 1.398; H 3.647 0.206 -0.233; H 2.692 1.697 -0.030; C -2.469 -1.681 0.161; O -1.106 -1.350 0.289; H -2.877 -1.928 1.145; H -3.042 -0.852 -0.266; H -2.569 -2.556 -0.488"}}, {"species": "VO(OMe)2⁺", "spin": "singlet", "spins_relaxed": ["singlet", "triplet"], "starts_relaxed": {"by the learned potential": 30, "by DFT": 3}, "in_ωB97X-D3(BJ)": {"parts": [{"part": "V", "count": 1, "Hirshfeld_charge_e": 0.98}, {"part": "O", "count": 1, "distances_Å": {"V–O": 1.533}, "Hirshfeld_charge_e": -0.19}, {"part": "OMe", "count": 2, "distances_Å": {"V–O": 1.692}, "Hirshfeld_charge_e": 0.1}], "angles_degrees": {"O–V–O": [111, 114]}, "zero_point_energy_eV": 2.412, "atoms_Å": "V 0.000 0.000 0.000; O -0.124 1.058 -1.103; C 2.834 -0.504 -0.603; O 1.559 -0.655 0.049; H 2.801 0.347 -1.285; H 3.576 -0.347 0.180; H 3.040 -1.431 -1.137; C -2.408 -1.440 -0.891; O -1.238 -1.149 -0.104; H -3.236 -1.572 -0.195; H -2.603 -0.617 -1.580; H -2.217 -2.368 -1.429"}}, {"species": "VO(OMe)2⁻", "spin": "triplet", "⟨S²⟩_in_ωB97M-V": 2.02, "spins_relaxed": ["singlet", "triplet"], "electronic_energies_of_other_low_spins_over_this_one_eV": {"singlet": {"ωB97M-V": 0.15, "PBE0-D3(BJ)": 0.24, "r²SCAN-D4": 0.1, "B2GP-PLYP-D3(BJ)": 0.26, "note": "This is a mixture of spins (⟨S²⟩ is 0.56 in ωB97M-V), so the pure singlet's gap may differ much."}}, "starts_relaxed": {"by the learned potential": 52, "by DFT": 4}, "in_ωB97X-D3(BJ)": {"parts": [{"part": "V", "count": 1, "Hirshfeld_charge_e": 0.32, "Hirshfeld_spin": 1.95}, {"part": "O", "count": 1, "distances_Å": {"V–O": 1.626}, "Hirshfeld_charge_e": -0.53, "Hirshfeld_spin": -0.07}, {"part": "OMe", "count": 2, "distances_Å": {"V–O": 1.905}, "Hirshfeld_charge_e": -0.4, "Hirshfeld_spin": 0.06}], "angles_degrees": {"O–V–O": [114, 123, 124]}, "zero_point_energy_eV": 2.276, "atoms_Å": "V 0.000 0.000 0.000; O 1.138 0.395 -1.093; C 0.265 2.097 2.137; O -0.215 0.888 1.672; H -0.052 2.274 3.181; H 1.368 2.149 2.124; H -0.096 2.956 1.544; C -1.758 -1.912 -1.485; O -1.278 -1.382 -0.302; H -2.352 -1.184 -2.068; H -0.951 -2.262 -2.152; H -2.416 -2.778 -1.293"}}], "notes_on_the_results": {"doubts": ["ωB97M-V is 0.66 eV from CCSD(T) for e⁻ + VO(OMe)2 → V(OMe)2⁺ + O⁻ + e⁻ (and over 0.35 eV for the adiabatic ionisation energy, the vertical ionisation energy and 9 more thresholds), so the main value is unsure.", "CCSD(T) is unsure, since its triples move it by 1.27 eV for e⁻ + VO(OMe)2 → V(OMe)2 + O⁺ + 2 e⁻ (and over 0.6 eV for the anion's vertical detachment energy, the adiabatic ionisation energy, the vertical ionisation energy and 9 more thresholds).", "In the reference determinant of CCSD(T), V(OMe)2⁻ is a mixture of spins (⟨S²⟩ is 2.50, against 2.00 for a pure triplet), which makes CCSD(T) and B2GP-PLYP-D3(BJ) less sure.", "In the reference determinant of CCSD(T), VO(OMe)2⁻ at the neutral's structure is a mixture of spins (⟨S²⟩ is 0.64, against 0.00 for a pure singlet), which makes CCSD(T) less sure."]}, "run_times": ["ωB97X-D3(BJ) relaxations of a neutral species, with its vibrations, and its single points in four functionals and with spin–orbit coupling, and its ions at that structure, its Hartree–Fock orbitals and its dipole in small fields, in PySCF (12 atoms): 1,427 s on 8 vCPUs (AMD EPYC).", "CCSD(T) in a quadruple-zeta basis, in PySCF, 12 runs (11 to 12 atoms): 379 to 6,701 s each on 16 vCPUs (AMD EPYC, Intel Xeon).", "search over the ions' shapes, conformers and spins, with the learned potential OrbMol-v2, 4 runs (5 to 12 atoms): 34 to 87 s each on 4 vCPUs (AMD EPYC).", "ωB97X-D3(BJ) relaxations of a cation, with its vibrations, and its single points in four functionals and with spin–orbit coupling, in PySCF (12 atoms): 649 s on 8 vCPUs (AMD EPYC).", "ωB97X-D3(BJ) relaxations of an anion, with its vibrations, and its single points in four functionals and with spin–orbit coupling, in PySCF (12 atoms): 1,227 s on 8 vCPUs (Intel Xeon).", "search over shapes, conformers and spins, with the learned potential OrbMol-v2, 2 runs (7 to 11 atoms): 20 to 29 s each on 4 vCPUs (AMD EPYC, Intel Xeon).", "ωB97X-D3(BJ) relaxations of a neutral species, with its vibrations, and its single points in four functionals and with spin–orbit coupling, and its ions at that structure, its Hartree–Fock orbitals and its dipole in small fields, in PySCF, 4 runs (1 to 11 atoms): 36 to 1,622 s each on 4 vCPUs (AMD EPYC).", "ωB97X-D3(BJ) relaxations of a cation, with its vibrations, and its single points in four functionals and with spin–orbit coupling, in PySCF, 4 runs (1 to 11 atoms): 7 to 1,286 s each on 4 vCPUs (AMD EPYC).", "ωB97X-D3(BJ) relaxations of an anion, with its vibrations, and its single points in four functionals and with spin–orbit coupling, in PySCF, 4 runs (1 to 11 atoms): 10 to 2,514 s each on 4 vCPUs (AMD EPYC).", "CCSD(T) in a quadruple-zeta basis, in PySCF, 6 runs (1 to 5 atoms): 5 to 30 s each on 4 vCPUs (AMD EPYC).", "CCSD(T) in a quadruple-zeta basis, in PySCF, 6 runs (7 atoms): 544 to 913 s each on 8 vCPUs (AMD EPYC).", "a repeat of two charges' ωB97M-V single points, for the orbital between them, in PySCF (12 atoms): 283 s on 8 vCPUs (AMD EPYC)."]}